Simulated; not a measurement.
{"step": "RuCp2* → Ru(cyclo[CCHCHCHCH])(Cp)* + H*", "covered_by": "H*, 16 in the cell, or 10.1 a nm²", "abbreviations": {"Cp": "cyclopentadienyl, C5H5"}, "face": "Ru(0001)", "about": "Part of a network of reactions for the thermal atomic layer deposition of Ru on itself. The slab was cut from the crystal at rev-vdW-DF2's lattice (a = 2.711, c = 4.276 Å), and is 6.4 Å thick, with its lowest 50% of atoms held. In rev-vdW-DF2's tests of this slab with Cl, CO and an adatom, a finer k-mesh than the energies' moved an energy of adsorption by up to 0.01 eV (0.5%), a wider cell (where the site was the same) by 0.01 eV (0.6%), and more held layers by 0.07 eV (3.3%), where the percentages are of those energies' mean size.", "method": "Plane-wave PAW DFT in our DFT code. rev-vdW-DF2 made the structures and vibrations, from starts that learned potentials proposed, and r²SCAN+rVV10, optB88-vdW and RPBE are single points on those structures. optB88-vdW is close kin to rev-vdW-DF2, so their agreement shows little. RPBE has no dispersion, so it binds large fragments too weakly, to the slab and to each other. A star marks what is adsorbed. Energies are electronic, with no zero-point energy unless they say so. PET-MAD ran with D3 dispersion. The slab is Ru100, with its lowest 50 atoms held, in a cell of 1.59 nm² by 27.5 Å, with a dipole correction. Its k-mesh is 2×2 shifted for structures and 3×3 shifted for energies, which are extrapolated from a Gaussian smearing of 0.2 eV. Each energy had a search for lower electronic states. rev-vdW-DF2's also tested for a magnet, and the other methods have spin only where it found one. In a bond or a structure the slab's atoms are marked (s) and the layer's (l), and z is from the slab's highest atom under the layer alone. Atoms count as bonded within 1.22 times the sum of their covalent radii plus 0.1 Å, and hollows of different stacking aren't told apart. Wavenumbers are with the slab held still, so by the reduced mass the stretch of a bond to one of its atoms is too low, by up to about half where that atom is much the lighter. The layer is held still too, so the stretch of a heavy atom's bond to one of its light atoms can be several times too low. The layer's copies are spectators, and whatever the equation names is added to them. Every structure has that same count, which stay whole on the slab but are arranged anew, and its energy is taken against the layer alone, as its own search arranged it, which needn't be the lowest way. What is added can squeeze the spectators into the rest of a small cell, which can cost more than on a wide face at this coverage. Only a metal atom that is added, bare or in a complex, may bond to spectators, and not if one of its ligands is their like. Any other bond to one counts as another species, and so as another step. Whether such a layer would form, or last at a process's temperature, isn't tested here. Each reactant and product is at its lowest found, in a cell of its own with the whole layer. But RuCp2* was sought by landing the free molecule, so a lower form may lie behind a barrier. A path may pass through such a form, and the values still count from the given one.", "the_layer_alone_in_rev-vdW-DF2": {"copies_by_their_bonds": {"H to 3 Ru": 16}}, "search": "The learned potential PET-MAD began 18 scans and 40 guesses with the bonds half made, tried tops in 64 further arrangements of the spectators, and refined the lowest. DFT tried 3 of its lowest paths, and a lower one may exist. Moves between sites, of the spectators too, are taken to be faster than the step.", "known_errors": ["Against 15 barriers of small molecules on Ru, Rh, Ir and NiAl, derived from measurements (three are those of functionals that match molecular beams, one of them RPBE), the mean absolute error was 0.41 eV (46% of the mean size) in rev-vdW-DF2, 0.50 (55%) in r²SCAN+rVV10, 0.35 (39%) in optB88-vdW and 0.16 (18%) in RPBE. On average rev-vdW-DF2 put the 7 from the gas 0.56 eV (77%) too low, the 5 splittings on the surface 0.29 eV (31%) too low and the 3 recombinations 0.28 eV (22%) too high. In rev-vdW-DF2, 29 differences between them of over 0.2 eV (0.87 on average) were 58% off, and 86% had the right sign. So rev-vdW-DF2 missed our pass mark (0.2 eV and 25%, with differences under 50% off and 85% right in sign). RPBE met it. Trends between faces are barely tested. No measured case had a halogen, a precursor or a large ligand, or was on Mo or a silicide.", "In all 26 whole reactions that were checked against tabulated enthalpies (of metal halides, carbonyls and RuO₄), all four methods put the way from the gaseous precursor to the film too far uphill, by a mean 1.6 to 1.9 eV a molecule (47% to 57% of the mean size). Their spread doesn't show this error, and how it's shared among the steps is unknown.", "That check is of clean faces. Among spectators only two values were checked, water's binding among O on Ru and CO's barrier to burning among O on Rh (with 0.44 of a layer, against the measured 0.5), and the mean absolute error was 0.18 eV (20% of the mean size) in rev-vdW-DF2, 0.33 (37%) in r²SCAN+rVV10, 0.18 (21%) in optB88-vdW and 0.27 (30%) in RPBE. These are too few for a pass.", "A lower arrangement may exist. A fragment that is no step's reactant has seldom had such a start.", "Of 161 random states and tops on covered faces, a search twice as long from another seed found one lower by over 0.1 eV for 29 (18%), by 1.12 eV at most, and only a higher one for 25. It found one for 1 of the 2 that had none.", "In 14 random cases with no spin in the narrower cells, VASP's r²SCAN+rVV10 gave the saddles' heights over their two ends within 0.008 eV of this program's on average (1.0% of their mean size), and 0.04 eV at worst."], "outcome": "The top is a saddle that was converged on DFT's forces, with a negative curvature along its mode. DFT relaxations from its two sides gave the structures before and after it. Those could stop at 0.05 eV/Å, so either may be a shelf and no true minimum.", "top_above_the_reactants_eV": {"covered": {"rev-vdW-DF2": 0.19, "r²SCAN+rVV10": 0.19, "optB88-vdW": 0.23, "RPBE": 0.29, "range": "0.10 eV, 44% of their mean size (0.04 eV without RPBE)"}, "clean": {"rev-vdW-DF2": 0.27, "r²SCAN+rVV10": 0.28, "optB88-vdW": 0.31, "RPBE": 0.23}}, "top_above_the_free_molecule_eV": {"covered": {"rev-vdW-DF2": -0.75, "r²SCAN+rVV10": -1.04, "optB88-vdW": -0.66, "RPBE": 0.92, "range": "1.96 eV, 233% of their mean size (0.38 eV without RPBE)", "signs": "differ, but only by RPBE's"}, "clean": {"rev-vdW-DF2": -0.85, "r²SCAN+rVV10": -1.15, "optB88-vdW": -0.76, "RPBE": 0.75}}, "rise_of_the_top_from_the_clean_face_eV": {"rev-vdW-DF2": 0.1, "r²SCAN+rVV10": 0.12, "optB88-vdW": 0.09, "RPBE": 0.16, "range": "0.07 eV, 60% of their mean size (0.03 eV without RPBE)", "signs": "agree"}, "rates": {"about": "By transition-state theory, at kT/h over the highest in free energy of the top and the two sides, with no tunnelling, diffusion or count of equivalent paths. Where two fragments meet, a constant is per site, and is to be multiplied by both coverages. The adsorbate's atoms vibrate harmonically on a rigid slab, with imaginary modes and those under 50 cm⁻¹ raised to that, which understates the entropy of what is loosely bound. They leave out the layer's own vibrations and the entropy of its arrangements. The products apart have no energy here, so no rise to them is counted.", "°C": [200, 300, 400], "forward": {"rev-vdW-DF2_zero_point_change_to_the_top_eV": -0.14, "rev-vdW-DF2_prefactor_over_the_top_at_300_°C_per_s": "6.1e+12", "log10_rate_constant_per_s": {"rev-vdW-DF2": [12.2, 12.4, 12.5], "r²SCAN+rVV10": [12.1, 12.3, 12.5], "optB88-vdW": [11.7, 12.0, 12.2], "RPBE": [11.1, 11.5, 11.7], "range": [1.1, 0.9, 0.8], "range_without_RPBE": [0.5, 0.4, 0.3]}}, "from_the_gas": {"about": "Of an ideal gas that is trapped at every collision, and then either leaves or takes this step, on 15 sites a nm². It assumes a free way to where the path begins, which may be a ready hole in the layer, so the real chance may be orders of magnitude lower.", "collisions_per_site_and_s_at_10_Pa": [5300.0, 4800.0, 4500.0], "log10_chance_per_collision_if_the_way_in_is_free": {"rev-vdW-DF2": [0.0, 0.0, 0.0], "r²SCAN+rVV10": [0.0, 0.0, 0.0], "optB88-vdW": [0.0, 0.0, 0.0], "RPBE": [-12.2, -10.6, -9.5], "range": [12.2, 10.6, 9.5], "range_without_RPBE": [0.0, 0.0, 0.0]}}}, "in_rev-vdW-DF2": {"apart": {"RuCp2*": "C to 1 Ru (×3); H to 1 Ru", "H*": "H to 3 Ru"}, "along_the_path": {"before": {"eV_against_the_top_on_the_structures_mesh": -0.19, "parting_C2–H3_Å": 1.16, "bonded": "C to 1 Ru (×3); H to 1 Ru"}, "top": {"eV_against_the_top_on_the_structures_mesh": 0.0, "parting_C2–H3_Å": 1.52, "bonded": "C to 3 Ru; H to 1 Ru; C to 1 Ru (×2)"}, "after": {"eV_against_the_top_on_the_structures_mesh": -0.78, "parting_C2–H3_Å": 2.98, "bonded": "C to 3 Ru; H to 3 Ru; C to 1 Ru (×2)"}}, "at_the_top": {"bonds_to_the_slab_Å": {"C2–Ru(s)": [2.09, 2.43, 2.44], "H3–Ru(s)": [1.69], "C4–Ru(s)": [2.42], "C10–Ru(s)": [2.42]}, "own_bonds_Å": {"Ru1–C2": 2.23, "Ru1–C4": 2.19, "C2–C4": 1.5, "Ru1–C6": 2.19, "C4–C6": 1.44, "Ru1–C8": 2.19, "C6–C8": 1.42, "Ru1–C10": 2.19, "C2–C10": 1.5, "C8–C10": 1.44, "Ru1–C12": 2.2, "Ru1–C14": 2.19, "C12–C14": 1.43, "Ru1–C16": 2.18, "C14–C16": 1.43, "Ru1–C18": 2.19, "C16–C18": 1.44, "Ru1–C20": 2.19, "C12–C20": 1.43, "C18–C20": 1.43}, "bader_charge_e": -0.08, "bader_charges_e": {"Ru1": 0.65, "C2": -0.31, "C4": -0.21, "C6": -0.09, "C8": -0.09, "C10": -0.21, "C12": -0.1, "C14": -0.1, "C16": -0.1, "C18": -0.1, "C20": -0.1}, "work_function_eV": {"the_layer_alone": 5.28, "with_it": 4.2}, "wavenumbers_cm-1": "794i 29 35 41 69 71 142 144 198 200 329 370 382 398 403 432 448 518 543 583 588 732 743 780 782 801 811 815 817 821 831 857 878 887 914 987 990 1001 1037 1040 1043 1046 1052 1100 1222 1240 1280 1341 1343 1347 1377 1398 1399 1663 3097 3102 3122 3132 3134 3139 3146 3146 3154", "to_the_nearest_spectators_Å": ["H11–H(l) 2.34", "H5–H(l) 2.36", "H3–H(l) 3.07"], "structure_Å": "Ru1 0.00 0.00 3.87; C2 0.32 0.18 1.68; H3 -1.00 -0.59 1.70; C4 0.30 1.52 2.34; H5 -0.52 2.24 2.28; C6 1.38 1.60 3.28; H7 1.63 2.48 3.87; C8 2.08 0.36 3.28; H9 2.96 0.12 3.87; C10 1.46 -0.53 2.33; H11 1.66 -1.59 2.27; C12 -2.03 -0.66 4.39; H13 -2.84 -0.69 3.67; C14 -1.67 0.45 5.21; H15 -2.17 1.41 5.25; C16 -0.52 0.07 5.99; H17 -0.01 0.69 6.71; C18 -0.18 -1.28 5.64; H19 0.64 -1.86 6.06; C20 -1.11 -1.73 4.65; H21 -1.11 -2.70 4.16; Ru(s) 1.91 -0.44 -0.05; Ru(s) 0.57 1.89 -0.04; Ru(s) -0.80 -0.46 0.03; H(l) 1.93 -3.56 1.03; H(l) -2.12 3.44 1.02; H(l) -0.79 -3.58 1.03"}}, "notes": ["In RPBE the reactant lies above the free molecule at this structure, so barriers and rates from that state mean little there."], "doubts": ["The barrier to getting through the layer from the gas has no estimate here, and may be what limits this step."], "run_times": ["a search for a fragment's layers with the learned potential PET-MAD (138 atoms): 2,236 s on 16 vCPUs (AMD EPYC).", "anneals by molecular dynamics, and relaxations with a learned potential, and not DFT (116 atoms): 110 s on one shared H100.", "relaxations with a learned potential, and not DFT (116 atoms): 1 s on one shared H100.", "rev-vdW-DF2 relaxation of a slab in our DFT code, 5 runs (116 atoms): 65 to 98 s each on 16 vCPUs (AMD EPYC).", "rev-vdW-DF2 single point on a slab in our DFT code, with a search for lower electronic states, 4 runs (116 to 137 atoms): 39 to 868 s each on 16 vCPUs (AMD EPYC).", "a search for a fragment's poses with the learned potential PET-MAD (121 atoms): 428 s on 16 vCPUs (AMD EPYC).", "a search for a step's saddles with the learned potential PET-MAD, 2 runs (121 to 137 atoms): 866 to 1,082 s each on 16 vCPUs (AMD EPYC).", "a search for a fragment's poses among spectators with the learned potential PET-MAD (137 atoms): 304 s on 16 vCPUs (AMD EPYC).", "rev-vdW-DF2 search for a saddle and its ends in our DFT code, with the learned potential PET-MAD choosing the steps (137 atoms): 1,682 s on 16 vCPUs (AMD EPYC).", "r²SCAN+rVV10 single point on a slab in our DFT code, with a search for lower electronic states, 2 runs (116 to 137 atoms): 326 to 362 s each on 16 vCPUs (AMD EPYC).", "optB88-vdW single point on a slab in our DFT code, with a search for lower electronic states, 2 runs (116 to 137 atoms): 128 to 154 s each on 16 vCPUs (AMD EPYC).", "RPBE single point on a slab in our DFT code, with a search for lower electronic states, 2 runs (116 to 137 atoms): 71 to 94 s each on 16 vCPUs (AMD EPYC).", "rev-vdW-DF2 force constants of an adsorbate by finite differences in our DFT code, 4 runs (137 atoms): 1,049 to 1,202 s each on 16 vCPUs (AMD EPYC)."]}